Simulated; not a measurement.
{"formula": "Sr2(CN2)Cl2", "space_group": "C2/m", "property": "point defect", "of": {"defect": "Sr vacancy"}, "method": {"name": "r²SCAN supercell at one k-point, searched from several starting structures in PBEsol, corrected for its size, and set against HSE06's band edges", "program": "VASP 6.6.1, with our DFT code for the band edges and the permittivity, and pydefect 0.10.1 for the correction", "known_error": "This sort of defect wasn't checked systematically, but donors' levels deeper than 0.1 eV were 0.4 eV from measured ones on average, and anion vacancies' 0.6 eV, and localised holes were up to 0.8 eV too deep; formation energies were 0.5 eV off for Schottky and Frenkel pairs, nearly all in halides, and a like calculation of neutral oxygen vacancies was 0.8 eV off."}, "notes": ["Charges from +2 to −2 were calculated, in a supercell of 56 atoms whose images lie 11.2 Å apart. There, at one mean-value k-point, away from Γ, VASP relaxed 34 defect structures with PBEsol, and then, with r²SCAN, the best at each charge that the defect held. A relaxation stops, often at its first step in the second functional, once it is predicted to gain under 4 meV more in the first or 8 meV in the second, and that gain is counted. One that runs out of steps may have up to 50 meV left. The size correction (after Kumagai and Oba) uses a static permittivity of 6.3 to 7.9 by axis.", "At a charge of 0 or above, the vacancy's holes can bond the anions around it in many ways. So further starting structures brought those anions together, or moved one towards the empty site. The most promising new structures, if any, were also relaxed in r²SCAN, and count where it finds them clearly lower. A still lower one isn't ruled out.", "The remaining notes are on the crystal's structure and ground state.", "The gap in r²SCAN is typically 20 to 30% too narrow, by our tests."], "caution": "Some of these results are doubtful; see the notes after them.", "values": {"host_band_gap_eV": 5.46, "stable_charges": null, "transition_levels": [{"charges": "+2/+1", "above_valence_band_eV": null, "below_conduction_band_eV": null}, {"charges": "+1/0", "above_valence_band_eV": null, "below_conduction_band_eV": null}, {"charges": "0/-1", "above_valence_band_eV": null, "below_conduction_band_eV": null}, {"charges": "-1/-2", "above_valence_band_eV": 2.13, "below_conduction_band_eV": 3.33, "kind": "hole localised at the defect"}], "formation_energy_with_fermi_level_at_valence_band_top_eV": {"+2": 5.7, "+1": null, "0": 5.98, "-1": 7.04, "-2": 9.18}, "formation_energy_with_fermi_level_in_mid_gap_eV": 3.71, "growth_for_these_energies": {"favours_the_defect": "most", "chemical_potentials_from_elements_at_0_K_eV": {"Sr": -2.13}, "in_equilibrium_with": ["elemental C", "N₂ gas at 1000 K and 1 bar", "solid SrCl₂ from the Materials Project"]}, "opposite_growth": {"chemical_potentials_from_elements_at_0_K_eV": {"Sr": -0.39}, "in_equilibrium_with": ["solid SrCN₂ from the Materials Project", "solid Sr₃C₃Cl₂ (structure by analogy)", "solid Sr₂NCl from the Materials Project"], "adds_to_formation_energy_eV": 1.74}, "unpaired_electrons": {"+2": 0, "0": 0, "-1": 1, "-2": 0}, "capture_of_a_carrier": {"charge_before": -1, "captures": "electron", "zero_phonon_line_eV": 3.33, "relaxation_energy_eV": 0.93, "mean_phonon_energy_meV": 57, "huang_rhys_factor": 16.3, "classical_barrier_to_nonradiative_capture_eV": 1.56, "emission_peak_if_radiative_eV": 2.41, "emission_width_at_300_K_eV": 0.6}}, "structure": {"cell": {"a": 9.655, "b": 4.267, "c": 7.275, "beta": 97.98}, "sites": [["Sr", "4i", 0.3179, 0, 0.2284], ["C", "2a", 0, 0, 0], ["N", "4i", 0.1151, 0, 0.946], ["Cl", "4i", 0.37, 0, 0.6488]], "relaxed_in": "r²SCAN", "starting_structure": "a measured one from the Crystallography Open Database"}, "ground_state": {"method": "r²SCAN", "program": "our DFT code", "energy_above_hull_meV_per_atom": 0, "magnetic_order": "none"}, "notes_on_the_results": {"notes": ["Aligned by the mean electrostatic potential, HSE06's valence-band top lies 0.54 eV below r²SCAN's, and its conduction-band bottom 0.16 eV above r²SCAN's, whose gap is 4.76 eV with the supercell's settings. Unless it is said below, a deep level stays put while those edges move, so its depth changes by that edge's shift.", "The level (+1/0) isn't settled: at a charge of +1, its electron might trap itself in so polar a crystal, and no distortion that would trap it was calculated. Whatever that state's energy, the charges +2 and 0 cross 0.14 eV above the valence-band top and 5.32 eV below the conduction-band bottom. The charge of 0 may not be stable at all, since the state at a charge of +1 may lie lower. The level (0/−1) isn't settled, since if the localised hole comes out too deep, it comes out too near the valence band. The crossing (0/−2) doesn't depend on that, and lies 1.60 eV above the valence-band top. At the level (−1/−2) the hole is localised on and around one N (one with 1 C and 2 Sr neighbours). Its energy is taken from the orbital that it empties, in the distorted cell with that orbital filled, since r²SCAN would spread it out, and moves with the valence-band top from r²SCAN to HSE06.", "At a charge of −2, its 3 nearest N (at first 2.62 Å away) move about 0.35 Å outwards, and its 4 nearest Cl (at first 3.02 Å away) move about 0.15 Å outwards. At a charge of 0, one N atom nearby moves 2.5 Å, into the empty site, and then has 1 N at 1.11 Å, while one other N atom moves 1.9 Å towards the site. At a charge of +2, one N atom nearby moves 3.1 Å, into the empty site, and then has 2 N at 1.31 Å. At a charge of −1 the defect has the localised hole. 50% of its orbital is on one N, with 42% on another N nearby. The first N's bond to C, of 1.22 Å, hardly changes, and its 2 bonds to Sr, of 2.51 Å, lengthen by 0.15 Å.", "At a charge of −1 the defect can capture an electron from the conduction-band bottom, which frees 3.33 eV. The atoms then move, by 3.7 amu^½ Å in mass-weighted distance, and give 0.93 eV to phonons, so the emission peaks at 2.41 eV. Of that relaxation, 0.36 eV is the correction for the cell's size, mostly for the ions' polarisation beyond it. The motion and its forces are only those within the cell. By the forces that set off that motion, the phonons' mean energy is 57 meV, and so the Huang–Rhys factor is 16. That makes the band 0.54 eV wide at half its height in the cold, and 0.60 eV at 300 K. The two states' parabolas cross 1.6 eV up, which is the classical barrier to capture without light. Any error in HSE06's gap passes into these energies. Stiff modes rule the phonons' mean energy, so the Huang–Rhys factor is a lower bound. The electron is taken from its band's edge, though by this method it first traps itself in this crystal, by 0.72 eV, which would lower the zero-phonon line by as much. In our tests in GaN, this method's emission peaks were 0.15 to 0.9 eV too low.", "These further numbers aren't settled. A state at a charge of +1 isn't counted, since this method can't put a further, loosely held hole on the same footing as the trapped first one. If it is counted, then by r²SCAN's own states, at +2, +1, 0, −1 and −2, without the trapped one, (+2/+1) lies 0.27 eV inside the valence band, and (+1/0) lies 0.56 eV above the valence-band top.", "There is only a bound on the energy at a charge of +1, so the levels on either side aren't settled. By this method a hole also traps itself in the perfect crystal, by 0.67 eV, so no more than the rest of its depth binds it to the defect.", "These numbers aren't settled, and are only for information. The charges that came out stable are +2, 0, −1 and −2. With the Fermi level at the valence-band top, the formation energy came out at 10.91 eV or less at a charge of +1. A bound isn't a run's energy, but that of the next charge with a weakly bound carrier added. Counted from the valence-band top, the runs put the level (+2/0) at 0.14 eV and the level (0/−1) at 1.07 eV.", "Cl₂ and N₂ are taken as no richer than at 1000 K and 1 bar, and all else is at 0 K. With the Fermi level less than 0.87 eV below the conduction-band bottom its energy is below zero, so it would form until it had pushed the Fermi level back.", "Only the nearest neighbours are listed, so longer bonds may be left out. HSE06 often makes so wide a gap too narrow, by a few tenths of an eV or, in the widest, by over 2 eV, so levels may lie further from one edge or both than is given, and one just inside the true gap may be missed. The edges' error also passes into the formation energies of charged states, and of those with a shallow or localised carrier."]}, "run_times": {"this_property": ["Our DFT code, r²SCAN single point (7 atoms, 72 k-points): 5 s on 4 vCPUs (AMD EPYC).", "Our DFT code, HSE06 single point with band energies (7 atoms, 36 k-points, bands at 3 k-points): 30 s on 16 vCPUs (Intel Xeon).", "Our DFT code, r²SCAN single point with band energies (7 atoms, 162 k-points, bands at 4 k-points): 5 s on 4 vCPUs (AMD EPYC).", "Our DFT code, r²SCAN DFPT Γ-point phonons, permittivity and Born charges with their ground state (7 atoms, 72 k-points, further k-points of its own for the field's response): 8 s on 16 vCPUs (AMD EPYC).", "pydefect, finite-size charge corrections, 33 runs: 2 to 6 s each on 4 vCPUs, summing to 92 s.", "Its runs, timed or not, include those on the perfect crystal, and any on an element, but not those behind its hull of competing phases."]}}